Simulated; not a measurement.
{"formula": "MgCdTe2", "space_group": "Pmc2_1", "property": "a calculation that gave no result", "of": {"calculation": "a search for hops in a learned potential", "settings": {"ion": "Te", "by": "interstitial"}}, "method": {"name": "a search for hops in a learned potential, for the crystal as relaxed in r²SCAN+rVV10", "program": "UPET 0.3.1, and the DFT code"}, "notes": ["The remaining notes are on the crystal's structure and ground state.", "The gap in r²SCAN+rVV10 is typically 20 to 30% too narrow, by our tests.", "With spin–orbit coupling a gap in r²SCAN+rVV10 is usually too narrow, so it needn't be nearer the real one than the gap without."], "structure": {"cell": {"a": 4.588, "b": 7.908, "c": 7.498}, "sites": [["Mg", "2a", 0, 0.1665, 0], ["Cd", "2b", 0.5, 0.3332, 0.4986], ["Te", "2a", 0, 0.1639, 0.6283], ["Te", "2b", 0.5, 0.3293, 0.1211]], "relaxed_in": "r²SCAN+rVV10", "starting_structure": "a calculated one from the Alexandria database"}, "ground_state": {"method": "r²SCAN+rVV10", "program": "dft", "energy_above_hull_meV_per_atom": 4, "magnetic_order": "none"}, "notes_on_the_results": {"notes": ["No barrier is given for interstitial Te, since the learned potential PET-MAD lets the extra Te bond to another, as a neutral atom would and an ion wouldn't, so it may have missed the ion's own hops. So DFT had no sound path to calculate. The search ran in the learned potential PET-MAD, in a supercell of 48 atoms that repeats every 10.9 Å, with the crystal's lattice held. The interstitial and its saddles were then relaxed again in a cell of 288 atoms (21.0 Å), whose energies are given. The potential has no notion of charge. The interstitial can rest in several forms. Form A is a pair of Te atoms 2.79 Å apart that share one Te1 site. Form B, which is 0.08 eV higher, is a pair of Te atoms 2.80 Å apart that share one Te1 site. Form C, which is 0.09 eV higher, is a pair of Te atoms 2.80 Å apart that share one Te2 site. Form D, which is 0.28 eV higher, is a pair of Te atoms 2.77 Å apart that share one Te2 site. Energies are counted from the interstitial's lowest form. The interstitial's lowest hops are one from form A to form A, in which 3 atoms move together, by 1.79, 1.50 and 1.49 Å, with its saddle at 0.36 eV; one from form B to form B, of 2.21 Å along a, at 0.38 eV; one from form B to form C, in which 3 atoms move together, by 1.85, 1.55 and 1.49 Å, at 0.39 eV; one from form A to form B, of 2.28 Å along ⟨110⟩, at 0.46 eV; one from form C to form C, of 2.24 Å along a, at 0.49 eV. Of 40 candidate hops, 27 were followed to a saddle, and 9 of those proved to be several hops in a row. The search dropped 10 of the 40 beforehand, for lying over about 5 eV halfway or for sliding to another resting place. As the potential relaxes them, without DFT, the hops that it followed to a saddle cross the crystal along a at 0.36 eV. That figure doesn't count as a value. Every barrier, place, length and energy here, but the perfect crystal's, comes from structures that the learned potential relaxed and DFT didn't. In the supercell the potential has 0.37 eV for the saddle that limits its own easiest path, and on the same structures, with no atom moved, a second potential, PET-OMat, has 0.27 eV."]}, "run_times": {"this_calculation": ["The learned potential PET-MAD, relaxations and nudged elastic bands for an interstitial's hops, then single points of the smaller cell in PET-OMat (49 atoms, at least 27 paths, minima and saddles relaxed again with 289 atoms): 42 min on 16 vCPUs (Intel Xeon)."]}}